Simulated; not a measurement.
{"material": "amorphous SiO₂/largely crystalline HfO₂ with an oxide layer of Be", "family": "dipole layers between amorphous silica and largely crystalline hafnia", "design": {"dopant": "Be", "codopant": null, "share": 50}, "added_cations_1e14_per_cm2": {"Be": 7.26}, "method": "Learned potentials made this structure. NEP89 quenched the two films, and PET-MAD relaxed them, and then, with every mass set to 25 u, melted the middle of the stack at 5000 K, held it at 3200 K for 4.5 ps, cooled it to 1400 K in 9 ps and then to 100 K, and relaxed it. r²SCAN at 500 eV (PAW, Γ point, dipole correction) then relaxed it for up to 12 steps, towards 0.12 eV/Å. Atoms tagged 0 stayed where the potentials put them, and those tagged 2 moved as one body. The undoped stacks' and crystalline oxides' values were calculated beforehand in the DFT code, with the same PAW files. A threshold shift is the vacuum step of a blank, which is the same stack with a layer of HfO₂, less this stack's.", "check_against_measurements": "This method missed its check: for six elements, differences between mean shifts were 0.32 V off, where 0.25 was allowed and predicting no change gives 0.44. That supports a large change's direction, and not its size. The other quantities are unchecked. No measured shift was compared for Be.", "limits": "There is no silicon channel, gate metal or fixed charge, and the layer was put at the interface by hand. The potentials have no explicit long-range electrostatics. PET-MAD's energies favour large dipoles more than r²SCAN's do, so it probably exaggerates differences between layers. The slab's free faces can set its gap. The melt's height is fixed by an assumed volume for each oxide, which the added thickness mostly repeats.", "note": "This is one small glass. Its step scatters from glass to glass by 0.6 to 1.2 V, depending on the layer, so only the mean of many is a prediction. A state's shares are as the DFT code divides it among the atoms, and another division would give other shares.", "zero_of_the_shifts": "The blank only adds HfO₂ to HfO₂, which should shift nothing, yet its vacuum step lies 0.26 ± 0.05 V from that of the stack with no layer, for an unknown cause. So the zero of these shifts is unsure by about that much, and those from the blank were mostly more negative than the measured ones.", "threshold_shift_of_all_cells_V": {"mean": 0.151, "standard_error": 0.078, "cells": 127, "mean_from_the_stack_with_no_layer": 0.411}, "r2SCAN": {"vacuum_step_hafnia_less_silica_eV": -2.582, "slab_gap_eV": 4.04, "highest_filled_state_shares": {"Si": 0.02, "O": 0.93, "Hf": 0.02, "Be": 0.04}, "lowest_empty_state_shares": {"Si": 0.0, "O": 0.4, "Hf": 0.6, "Be": 0.0}, "threshold_shift_V": 0.649, "largest_force_left_eV_per_angstrom": 0.098, "dopants": {"Be": {"effective_coordination_number": 3.02, "oxygen_bond_angstrom": 1.546, "share_of_its_oxygens_on_Si": 0.53, "share_of_its_oxygens_on_Hf": 0.65}}, "Si_O_Si_bridges": 42, "oxygens_on_one_Si": 12, "O_O_bonds": 0}, "structure_from_the_learned_potentials": {"cell_angstrom": [10.5, 10.5, 28.0], "elements": "Si O O O O Si Si O O O Si O Si O O Si Si O Si Si O O O O O O O Si O O Si O O O O O O O Si O Si Si O O Si O Si O O O O Si O O O O Si O O O Si O O Si O O Si O O Si Si Si O Hf Hf O O O O O O O O Hf O Hf O O O O O Hf O Hf O Hf O O O O O Hf Hf O O Hf Hf O O O O O Hf Hf O O O O Hf Hf O O O O Hf Hf O O O O Hf Hf O O Hf Hf O Hf Hf O O O Hf O O Be O Be Be Be O Be Be Be O O O Be O O", "tags": "0000010110110111001010101011001011000011011001010110110111100001101001002212221211111122212121211221211122121112221111221221121112222221122122111111111111111111", "positions_angstrom": [[2.89, 8.423, 5.968], [7.888, 6.806, 6.316], [8.286, 2.009, 7.294], [9.665, 8.575, 5.82], [4.387, 8.602, 5.392], [7.539, 3.333, 14.199], [6.776, 9.222, 8.849], [2.611, 4.06, 11.223], [10.34, 5.019, 13.734], [8.072, 8.752, 7.985], [0.754, 8.632, 10.899], [0.374, 4.8, 10.091], [1.938, 3.24, 7.035], [7.022, 0.391, 9.229], [9.516, 6.538, 15.937], [9.717, 5.891, 9.998], [1.843, 8.073, 8.509], [3.144, 2.26, 6.555], [9.668, 7.777, 14.849], [1.388, 6.0, 6.51], [6.243, 2.179, 10.826], [4.971, 0.527, 5.803], [1.48, 8.7, 12.336], [1.742, 9.541, 5.61], [8.848, 5.579, 11.352], [8.966, 5.626, 8.504], [10.268, 7.43, 10.352], [9.019, 5.658, 12.97], [0.643, 9.047, 7.968], [0.4, 2.81, 6.731], [10.234, 1.126, 10.398], [2.182, 4.626, 6.272], [4.236, 9.12, 11.796], [7.78, 4.792, 13.54], [7.006, 9.18, 5.558], [5.868, 2.868, 6.247], [1.496, 6.551, 8.041], [10.315, 5.756, 6.212], [3.042, 8.835, 12.867], [6.326, 8.478, 10.178], [8.16, 8.385, 6.391], [7.302, 1.318, 11.744], [7.418, 2.128, 13.126], [10.125, 0.452, 6.34], [8.85, 5.644, 6.881], [0.819, 2.254, 10.84], [0.329, 9.528, 6.43], [2.112, 8.378, 10.024], [4.987, 1.571, 8.306], [8.797, 1.391, 11.09], [3.124, 7.269, 13.495], [9.874, 1.693, 7.312], [0.07, 10.074, 10.719], [6.69, 10.337, 12.022], [2.157, 7.042, 5.532], [6.253, 7.759, 12.685], [5.879, 8.944, 11.702], [1.926, 3.752, 13.935], [9.143, 7.232, 13.396], [5.635, 9.435, 7.722], [4.702, 1.822, 6.714], [6.578, 3.609, 8.608], [3.113, 8.473, 7.585], [0.92, 4.645, 14.9], [8.663, 2.944, 15.275], [1.97, 3.516, 8.62], [1.485, 3.63, 10.186], [10.328, 1.296, 8.797], [8.047, 4.34, 6.417], [6.262, 1.916, 9.236], [7.188, 3.207, 7.139], [5.518, 9.542, 6.109], [3.451, 2.117, 20.78], [10.45, 0.646, 22.173], [1.739, 7.519, 17.142], [6.947, 2.116, 20.784], [5.196, 4.604, 22.55], [5.202, 7.045, 22.601], [5.122, 8.762, 18.925], [5.203, 9.853, 22.546], [10.481, 8.567, 17.333], [8.907, 5.895, 18.579], [8.688, 8.734, 19.04], [3.481, 9.989, 18.393], [1.669, 1.43, 15.11], [10.472, 4.638, 18.394], [10.448, 4.644, 20.593], [10.445, 7.368, 20.788], [10.456, 9.895, 20.589], [6.923, 8.781, 17.183], [1.703, 9.85, 22.544], [5.207, 7.611, 16.655], [3.448, 4.645, 20.594], [3.353, 4.694, 18.438], [10.449, 2.119, 20.787], [7.037, 4.666, 18.469], [1.909, 8.614, 18.929], [3.449, 7.365, 20.79], [8.697, 4.604, 22.548], [1.451, 5.948, 18.354], [6.953, 7.363, 20.781], [1.752, 2.011, 17.062], [8.535, 7.511, 17.414], [3.805, 6.296, 17.434], [1.703, 1.792, 22.596], [3.452, 0.646, 22.171], [5.123, 2.002, 16.388], [8.695, 7.048, 22.608], [0.772, 8.137, 14.872], [5.147, 0.878, 18.334], [8.798, 3.376, 18.714], [3.455, 9.89, 20.589], [6.949, 5.898, 22.177], [8.697, 3.234, 21.075], [6.687, 3.066, 17.324], [3.546, 3.238, 17.032], [5.867, 8.985, 15.098], [10.341, 1.255, 17.114], [6.948, 0.648, 22.175], [8.698, 8.484, 21.072], [6.979, 0.679, 16.342], [1.696, 4.6, 22.549], [8.703, 9.857, 22.54], [5.171, 4.092, 19.036], [8.438, 2.002, 17.006], [1.698, 8.481, 21.072], [1.794, 5.963, 15.357], [8.501, 0.674, 18.633], [3.438, 0.672, 16.566], [5.197, 1.797, 22.603], [5.198, 3.236, 21.075], [5.202, 8.482, 21.074], [1.693, 7.042, 22.602], [6.95, 9.894, 20.592], [10.444, 5.896, 22.178], [6.746, 10.194, 18.565], [1.613, 3.395, 18.863], [1.7, 3.234, 21.073], [3.446, 5.896, 22.18], [0.592, 3.915, 16.372], [8.697, 1.796, 22.602], [6.95, 4.641, 20.593], [10.352, 10.173, 18.514], [6.071, 3.4, 14.915], [1.758, 0.64, 18.566], [2.781, 0.308, 15.137], [3.363, 8.668, 16.772], [4.257, 6.157, 13.845], [2.534, 2.413, 14.362], [5.947, 7.825, 14.134], [4.184, 4.726, 13.328], [1.823, 7.149, 14.352], [7.159, 9.592, 15.707], [2.869, 4.259, 12.661], [3.098, 9.881, 14.041], [6.693, 6.299, 17.383], [5.25, 6.632, 14.902], [4.789, 3.542, 14.079], [8.625, 8.891, 15.414], [4.052, 2.242, 14.49]]}, "structure_after_r2SCAN": {"cell_angstrom": [10.5, 10.5, 28.0], "elements": "Si O O O O Si Si O O O Si O Si O O Si Si O Si Si O O O O O O O Si O O Si O O O O O O O Si O Si Si O O Si O Si O O O O Si O O O O Si O O O Si O O Si O O Si O O Si Si Si O Hf Hf O O O O O O O O Hf O Hf O O O O O Hf O Hf O Hf O O O O O Hf Hf O O Hf Hf O O O O O Hf Hf O O O O Hf Hf O O O O Hf Hf O O O O Hf Hf O O Hf Hf O Hf Hf O O O Hf O O Be O Be Be Be O Be Be Be O O O Be O O", "tags": "0000010110110111001010101011001011000011011001010110110111100001101001002212221211111122212121211221211122121112221111221221121112222221122122111111111111111111", "positions_angstrom": [[2.89, 8.423, 5.968], [7.888, 6.806, 6.316], [8.286, 2.009, 7.294], [9.665, 8.575, 5.82], [4.387, 8.602, 5.392], [7.505, 3.195, 14.202], [6.776, 9.222, 8.849], [2.61, 4.027, 11.209], [10.31, 4.83, 13.698], [8.072, 8.752, 7.985], [0.716, 8.592, 10.902], [0.385, 4.807, 10.082], [1.938, 3.24, 7.035], [7.016, 0.385, 9.245], [9.519, 6.352, 15.945], [9.696, 5.863, 9.996], [1.843, 8.073, 8.509], [3.144, 2.26, 6.555], [9.651, 7.597, 14.856], [1.388, 6.0, 6.51], [6.244, 2.158, 10.833], [4.971, 0.527, 5.803], [1.44, 8.589, 12.344], [1.742, 9.541, 5.61], [8.828, 5.467, 11.337], [8.966, 5.626, 8.504], [10.201, 7.407, 10.385], [8.993, 5.501, 12.949], [0.643, 9.047, 7.968], [0.4, 2.81, 6.731], [10.229, 1.106, 10.392], [2.182, 4.626, 6.272], [4.202, 8.998, 11.77], [7.748, 4.652, 13.538], [7.006, 9.18, 5.558], [5.868, 2.868, 6.247], [1.496, 6.551, 8.041], [10.315, 5.756, 6.212], [3.013, 8.678, 12.838], [6.318, 8.439, 10.156], [8.16, 8.385, 6.391], [7.286, 1.24, 11.718], [7.408, 1.986, 13.146], [10.125, 0.452, 6.34], [8.85, 5.644, 6.881], [0.793, 2.254, 10.836], [0.329, 9.528, 6.43], [2.073, 8.345, 10.033], [4.987, 1.571, 8.306], [8.789, 1.342, 11.092], [3.084, 7.096, 13.44], [9.874, 1.693, 7.312], [0.091, 10.063, 10.738], [6.634, 10.275, 11.995], [2.157, 7.042, 5.532], [6.243, 7.686, 12.663], [5.85, 8.867, 11.678], [1.895, 3.549, 13.891], [9.132, 7.06, 13.406], [5.635, 9.435, 7.722], [4.702, 1.822, 6.714], [6.578, 3.609, 8.608], [3.113, 8.473, 7.585], [0.895, 4.449, 14.854], [8.613, 2.822, 15.307], [1.97, 3.516, 8.62], [1.474, 3.618, 10.175], [10.328, 1.296, 8.797], [8.047, 4.34, 6.417], [6.259, 1.918, 9.236], [7.188, 3.207, 7.139], [5.518, 9.542, 6.109], [3.398, 1.923, 20.757], [10.397, 0.452, 22.15], [1.688, 7.327, 17.112], [6.893, 1.922, 20.761], [5.142, 4.41, 22.526], [5.148, 6.851, 22.577], [5.076, 8.562, 18.91], [5.149, 9.659, 22.523], [10.443, 8.389, 17.328], [8.852, 5.687, 18.558], [8.641, 8.534, 19.019], [3.435, 9.787, 18.371], [1.646, 1.231, 15.079], [10.426, 4.44, 18.356], [10.394, 4.45, 20.569], [10.392, 7.174, 20.764], [10.403, 9.701, 20.565], [6.881, 8.575, 17.171], [1.65, 9.656, 22.52], [5.164, 7.408, 16.62], [3.395, 4.451, 20.571], [3.302, 4.5, 18.41], [10.395, 1.925, 20.763], [6.986, 4.462, 18.445], [1.863, 8.417, 18.91], [3.396, 7.171, 20.767], [8.643, 4.41, 22.525], [1.396, 5.748, 18.316], [6.9, 7.17, 20.758], [1.712, 1.816, 17.029], [8.487, 7.306, 17.405], [3.756, 6.096, 17.407], [1.65, 1.598, 22.573], [3.398, 0.452, 22.148], [5.083, 1.807, 16.363], [8.642, 6.854, 22.584], [0.754, 7.955, 14.874], [5.105, 0.671, 18.326], [8.756, 3.175, 18.69], [3.402, 9.696, 20.566], [6.896, 5.704, 22.154], [8.644, 3.04, 21.052], [6.636, 2.851, 17.327], [3.51, 3.04, 17.023], [5.821, 8.818, 15.101], [10.3, 1.059, 17.09], [6.895, 0.454, 22.152], [8.645, 8.29, 21.049], [6.944, 0.478, 16.325], [1.643, 4.406, 22.525], [8.65, 9.663, 22.517], [5.121, 3.912, 19.015], [8.394, 1.8, 16.99], [1.645, 8.287, 21.049], [1.773, 5.767, 15.303], [8.454, 0.478, 18.624], [3.412, 0.475, 16.549], [5.143, 1.603, 22.579], [5.145, 3.042, 21.052], [5.149, 8.288, 21.05], [1.639, 6.848, 22.579], [6.896, 9.7, 20.568], [10.391, 5.702, 22.155], [6.701, 9.99, 18.546], [1.56, 3.198, 18.839], [1.646, 3.04, 21.049], [3.393, 5.702, 22.156], [0.58, 3.718, 16.332], [8.644, 1.603, 22.579], [6.897, 4.448, 20.57], [10.312, 9.99, 18.495], [6.033, 3.239, 14.919], [1.72, 0.45, 18.539], [2.767, 0.118, 15.119], [3.317, 8.468, 16.757], [4.219, 5.99, 13.798], [2.497, 2.209, 14.311], [5.9, 7.692, 14.103], [4.16, 4.548, 13.332], [1.791, 6.97, 14.313], [7.126, 9.39, 15.709], [2.845, 4.117, 12.653], [3.104, 9.684, 14.045], [6.641, 6.093, 17.359], [5.211, 6.468, 14.848], [4.755, 3.362, 14.073], [8.584, 8.684, 15.42], [4.015, 2.059, 14.47]]}, "run_times": ["melt and quench of 2 cells with the learned potential PET-MAD, 64 runs (160 atoms): 2,552 to 5,423 s each on 4 vCPUs (AMD EPYC, Intel Xeon).", "r²SCAN relaxation, 127 runs (160 atoms): 100 to 763 s each on 16 vCPUs (AMD EPYC, Intel Xeon).", "HSE06 single point, 4 runs (160 atoms): 381 to 795 s each on 16 vCPUs (AMD EPYC, Intel Xeon)."]}